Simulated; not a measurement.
{"formula": "TlSc(SO4)2", "space_group": "C2/m", "property": "spin–orbit splittings at the band edges", "method": {"name": "r²SCAN with spin–orbit coupling", "program": "dft", "known_error": "In our tests on 11 semiconductors with no atom heavier than tellurium, r²SCAN's split-off energies were typically 5% under the measured ones (in Carrier and Wei, arXiv:cond-mat/0403409), while its gaps are usually too narrow, and its spin splittings have had only one test against measurement (Sakano et al., arXiv:1205.3005)."}, "notes": ["The bands, and so the gap, were made self-consistent with spin–orbit coupling, with no atom moved.", "The crystal has an inversion, which with time reversal keeps every level twofold, so no band's spins are split.", "Coordinates of k are in the reciprocal axes of the conventional cell.", "The remaining notes are on the crystal's structure and ground state.", "The gap in r²SCAN is typically 20 to 30% too narrow, by our tests."], "structure": {"cell": {"a": 8.592, "b": 5.308, "c": 8.243, "beta": 94.19}, "sites": [["Tl", "2a", 0, 0, 0], ["Sc", "2c", 0, 0, 0.5], ["S", "4i", 0.3654, 0, 0.7047], ["O", "4i", 0.2317, 0, 0.5808], ["O", "4i", 0.3176, 0, 0.8697], ["O", "8j", 0.0378, 0.2733, 0.3234]], "relaxed_in": "r²SCAN", "starting_structure": "a guess, made by putting other elements into another crystal's structure, and relaxing or resizing it with learned potentials"}, "values": {"r²SCAN_gap_without_the_coupling_eV": 5.04, "r²SCAN_gap_with_the_coupling_eV": 5.04, "valence_top_at": "zone-boundary point k = (0, 0, 0.5)", "conduction_bottom_at": "zone-boundary point k = (1, 0, −0.5)", "valence_spin_splitting_meV": 0, "valence_spin_splitting_coefficient_α_eV_Å": 0, "conduction_spin_splitting_meV": 0, "conduction_spin_splitting_coefficient_α_eV_Å": 0}, "ground_state": {"method": "r²SCAN", "program": "dft", "energy_above_hull_meV_per_atom": 0, "magnetic_order": "none"}, "notes_on_the_results": {"notes": ["Without the coupling, the valence edge at the zone-boundary point k = (0, 0, 0.5) has three levels within 148 meV. With it, the second pair of levels there lies 114 meV lower than the first, and the third 149 meV lower. The closest fit to one threefold level has a split-off energy of 22 meV. That doesn't count as a value, since unrelated levels can fit so small an energy by chance.", "Without the coupling, the conduction edge isn't a threefold level that lies clear of the other bands, so it gets no split-off energy."]}, "run_times": {"this_property": ["r²SCAN+SOC single point with band energies (12 atoms, 48 k-points, with a search for the band edges over many further k-points): 9 s on 16 vCPUs (Intel Xeon)."]}}